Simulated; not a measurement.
{"formula": "NiMoO4", "space_group": "P2/c", "property": "orbital make-up of the electronic states", "method": {"name": "r²SCAN+U (U = 2.4 eV on Ni and 2.7 eV on Mo), with Löwdin's projections of the states", "program": "our DFT code", "known_error": "In our tests on eleven compounds of Cr to Ni, VASP's U, which acts on other orbitals than our DFT code's, gave the d states 1 to 9 points more of the valence edge, in one made the lowest empty state another band's, and moved the d states' centre up by up to 0.4 eV and the anion's p down by up to 0.6 in the five where those were compared, while another choice of orbitals often changes a share by 10 to 60% of itself."}, "notes": ["Our DFT code projects the states on free atoms' orbitals, made orthogonal by Löwdin's method, and our own script averages over energy, so counts and shares are approximate.", "A shell's centre is the mean energy of the middle 80% of its filled states, over all its element's atoms, and its marks are the means around their 10% and 90% points. Its count includes its share of the bonds, so a formally empty shell has one too.", "What a shell has below the lowest energy that is counted, as in the 2s bands of N, O and F, is left out, so its count can be short.", "Energies are from the valence-band top, and states are counted down to −12 eV. A shell may have gaps between its marks, so its centre is a mean and needn't be a level. Weight in a distant band can pull a mark far out, and the centre too.", "The U lowers the filled states of the shell that it acts on and raises the empty ones, so these figures depend on its size.", "The shares of the highest filled and the lowest empty state are means over any states that are degenerate with them. Those within 0.3 eV can differ, since a flatter band nearby can outweigh that state.", "The rest of the states lies in shells that aren't named, such as most elements' outer s, or in no orbital, as between the atoms. Most metals' empty p shells aren't projected on, so their neighbours' counts and shares take in part of that weight.", "The remaining notes are on the crystal's structure and ground state.", "In our tests on oxides of divalent Mn or Ni, the gap in r²SCAN with a U was mostly too narrow, by up to 1.8 eV.", "r²SCAN+U can choose the wrong magnetic order, or give one to a crystal that really has none."], "values": {"filled_shells": {"Ni 3d": {"electrons_per_atom": 8.1, "centre_eV": -2.48, "lower_mark_eV": -5.2, "upper_mark_eV": -0.7}, "Mo 4d": {"electrons_per_atom": 3.3, "centre_eV": -4.35, "lower_mark_eV": -6.0, "upper_mark_eV": -1.8}, "O 2p": {"electrons_per_atom": 4.9, "centre_eV": -2.85, "lower_mark_eV": -5.6, "upper_mark_eV": -0.6}}, "shares_within_0.3_eV_of_the_valence_band_top_percent": {"O 2p": 77, "Ni 3d": 20, "Mo 4d": 2, "the rest": 2}, "shares_within_0.3_eV_of_the_conduction_band_bottom_percent": {"Mo 4d": 62, "O 2p": 19, "Ni 3d": 13, "the rest": 6}, "shares_of_the_highest_filled_state_percent": {"O 2p": 80, "Ni 3d": 17, "Mo 4d": 1, "the rest": 2}, "shares_of_the_lowest_empty_state_percent": {"Mo 4d": 67, "O 2p": 16, "Ni 3d": 9, "the rest": 8}}, "structure": {"cell": {"a": 4.603, "b": 5.687, "c": 4.871, "beta": 90.78}, "sites": [["Ni", "2e", 0, 0.161, 0.25], ["Mo", "2f", 0.5, 0.6862, 0.25], ["O", "4g", 0.2425, 0.1219, 0.9055], ["O", "4g", 0.2798, 0.3922, 0.4341]], "relaxed_in": "r²SCAN+U (U = 2.4 eV on Ni and 2.7 eV on Mo)", "starting_structure": "a calculated one from the Materials Project"}, "ground_state": {"method": "r²SCAN+U", "program": "our DFT code", "energy_above_hull_meV_per_atom": 0, "magnetic_order": "antiferromagnetic"}, "run_times": {"this_property": ["Our DFT code, r²SCAN+U single point with density of states (24 atoms, 75 k-points, 720-point k-mesh for the density of states, spin-polarised): 54 s on 16 vCPUs (AMD EPYC)."]}}